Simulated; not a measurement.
{"formula": "CaAu6Ga3", "space_group": "P1", "property": "Bader charges", "method": {"name": "r²SCAN, with Bader's analysis of the density", "program": "our DFT code", "known_error": "In our tests on over 100 crystals, our DFT code's and VASP's mean charges of an element differed by 0.01 e in the median, and by about 0.3 e at most, in perchlorates, where our DFT code's match a calculation with all the electrons."}, "notes": ["Sites are numbered by element in the order of the structure's list, and are given only where an element's atoms differ by 0.05 e or more.", "A Bader charge is not an oxidation state: in a salt it's usually smaller, and in an alloy it also counts how the atoms share the space.", "Our own script averages the atoms' charges, and gives any maximum of the density on a bond between two like atoms of a non-metal or metalloid to those atoms.", "Electrons between the atoms, as in an electride, count as an atom's unless the density has a maximum there.", "The values leave out spin–orbit coupling."], "values": {"mean_charges_e": {"Ca": 1.5, "Au": -0.58, "Ga": 0.66}, "charges_of_unlike_sites_e": {"Au1": -0.57, "Au2": -0.56, "Au3": -0.6, "Au4": -0.67, "Au5": -0.55, "Au6": -0.52, "Ga1": 0.75, "Ga2": 0.57, "Ga3": 0.65}, "mean_basin_volumes_Å3": {"Ca": 14.2, "Au": 24.1, "Ga": 14.5}}, "structure": {"cell": {"a": 6.197, "b": 6.334, "c": 6.53, "alpha": 93.48, "beta": 109.19, "gamma": 119.64}, "sites": [["Ca", "1a", 0, 0, 0], ["Au", "1a", 0.0272, 0.5135, 0.9948], ["Au", "1a", 0.0491, 0.9659, 0.5038], ["Au", "1a", 0.318, 0.4739, 0.4124], ["Au", "1a", 0.4298, 0.963, 0.8939], ["Au", "1a", 0.6548, 0.4524, 0.1935], ["Au", "1a", 0.6795, 0.1063, 0.5802], ["Ga", "1a", 0.0397, 0.552, 0.5829], ["Ga", "1a", 0.5181, 0.3733, 0.7626], ["Ga", "1a", 0.5598, 0.8076, 0.2232]], "relaxed_in": "r²SCAN", "starting_structure": "a calculated one from the Alexandria database"}, "ground_state": {"method": "r²SCAN", "program": "our DFT code", "energy_above_hull_meV_per_atom": 83, "magnetic_order": "none"}, "run_times": {"this_property": ["Our DFT code, r²SCAN single point with Bader charges (10 atoms, 448 k-points): 36 s on 16 vCPUs (Intel Xeon)."]}}